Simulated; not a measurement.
{"formula": "Cu2ZnGeTe4", "space_group": "I-4", "property": "band gap", "method": {"name": "HSE06, without phonons or spin–orbit coupling, but for the values that name the coupling", "program": "dft", "known_error": "In our tests on 80 compounds of Cu or Ag, HSE06 missed the measured gap by 0.35 eV on average, and was usually too narrow."}, "notes": ["The change that spin–orbit coupling makes to the gap is from HSE06 made self-consistent with it.", "Coordinates of k are in the reciprocal axes of the conventional cell.", "The remaining notes are on the crystal's structure and ground state.", "r²SCAN+rVV10 puts Cu's and Ag's filled d levels too high, so such a compound's gap is typically 0.6 to 1.1 eV too narrow, and can close."], "values": {"band_gap_eV": 0.55, "gap_type": "indirect", "valence_top_at": "Γ", "conduction_bottom_at": "zone-boundary point k = (0.5, 0.5, 0)", "least_direct_gap_eV": 0.76, "least_direct_gap_at": "Γ", "band_gap_with_spin_orbit_eV": 0.33, "least_direct_gap_with_spin_orbit_eV": 0.51}, "structure": {"cell": {"a": 5.992, "c": 11.922}, "sites": [["Cu", "2a", 0, 0, 0], ["Cu", "2c", 0, 0.5, 0.25], ["Zn", "2b", 0, 0, 0.5], ["Ge", "2d", 0, 0.5, 0.75], ["Te", "8g", 0.239, 0.2491, 0.1236]], "relaxed_in": "r²SCAN+rVV10", "starting_structure": "a calculated one from the Materials Project"}, "ground_state": {"method": "r²SCAN+rVV10", "program": "dft", "energy_above_hull_meV_per_atom": 11, "band_gap_eV": 0.0, "band_gap_with_spin_orbit_eV": 0.0, "magnetic_order": "none"}, "notes_on_the_results": {"notes": ["The structure was relaxed as a metal's, since r²SCAN+rVV10 leaves it no gap."]}, "run_times": {"this_property": ["HSE06 single point with band energies, 2 runs (8 atoms, 75 k-points): 1.7 min (bands at 2 k-points) and 1.9 min (bands at 3 k-points) on 16 vCPUs (Intel Xeon).", "HSE06 single point (8 atoms, 75 k-points): 30 s on 16 vCPUs (AMD EPYC).", "HSE06+SOC single point with band energies, 2 runs (8 atoms, 75 k-points): 4.5 min (bands at 1 k-point) and 5.5 min (bands at 3 k-points) on 32 vCPUs (AMD EPYC).", "Together these used 6.5 vCPU-hours."]}}